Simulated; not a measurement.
{"formula": "Rb3MnH5", "space_group": "I4/mcm", "property": "surface energy and band edges", "of": {"face": "(1 0 0)", "termination": "Rb, with 2 H at 1.53 Å beneath it as cut"}, "method": {"name": "r²SCAN on a slab, with HSE06 for the band edges that are marked so", "program": "dft", "known_error": "Magnets with a gap are untested, and on ten faces of other crystals ionisation energies were on average 0.8 eV too low in r²SCAN and 0.4 eV off in HSE06, and up to 1.7 and 1.1 too low."}, "notes": ["The slab was started in the crystal's magnetic order, and no other was tried at the face.", "The moments are sizes, for each element's outermost atoms, however deep those lie. Each is within a sphere whose radius is about 0.4 of its atom's shortest bond, so a change in that bond at the face changes the value by that alone.", "The cut isn't flat, but goes round some atoms.", "The cut breaks 29.4 Rb–H (2.90 to 3.31 Å) bonds per nm², for the two new faces together.", "The slab's atoms weren't shaken in DFT, so any distortion that orders the orbitals at the face may have been missed. In our tests with a U on six faces whose ions have a choice of orbitals, shaking lowered two surface energies, by 12 and 23%.", "The slab is bare and stoichiometric. A learned potential (PET-OMat) chose its cut and starting positions, from which r²SCAN relaxed it, with its middle held. A reconstruction may have been missed.", "The remaining notes are on the crystal's structure and ground state.", "r²SCAN can choose the wrong magnetic order, or give one to a crystal that really has none."], "caution": "The crystal's structure or ground state is in some doubt; see the notes after the results.", "values": {"surface_energy_J_per_m2": 0.33, "ionisation_energy_eV": 2.27, "electron_affinity_eV": -0.54, "ionisation_energy_hse06_eV": 2.71, "electron_affinity_hse06_eV": -1.14, "tensile_surface_stress_averaged_over_directions_N_per_m": 0.0, "outer_atoms_move_out_from_slab_middle_A": {"Rb": -0.37}, "moment_within_spheres_of_topmost_atoms_μB": {"Mn": 3.43}, "their_moment_within_spheres_in_the_crystal_μB": {"Mn": 3.42}}, "structure": {"cell": {"a": 7.91, "c": 12.045}, "sites": [["Rb", "4a", 0, 0, 0.25], ["Rb", "8h", 0.1814, 0.6814, 0], ["Mn", "4b", 0, 0.5, 0.25], ["H", "4c", 0, 0, 0], ["H", "16l", 0.125, 0.625, 0.3393]], "relaxed_in": "r²SCAN", "starting_structure": "a calculated one from the Materials Project", "slab": {"atoms": 90, "thickness_A": 19.8, "surface_cell": {"a": 7.91, "b": 12.05, "gamma": 90.0}}}, "ground_state": {"method": "r²SCAN", "program": "dft", "energy_above_hull_meV_per_atom": 0, "magnetic_order": "antiferromagnetic"}, "notes_on_the_results": {"notes": ["The slab's lowest empty level lies 0.7 eV below the crystal's conduction band. It isn't counted as a state of the face, since it is bound by under 0.7 eV, if at all, and so probably spreads into the vacuum.", "Another cut of this face gives 0.22 J/m².", "The remaining notes are on the crystal's structure and ground state.", "Without a U, the gap in r²SCAN of a compound with moments on an open d shell can be several times too narrow."]}, "run_times": {"this_property": ["The learned potential PET-OMat, first guess at the structure, which DFT may not use (18 atoms): 9 s on 4 vCPUs (AMD EPYC).", "The learned potential PET-OMat, screening and relaxations of candidate slabs, 3 runs (at most 96 atoms): from 88 s (1 face) to 7.7 min (12 faces) on 16 vCPUs (AMD EPYC), summing to 12 min.", "r²SCAN relaxation in a fixed cell, 10 runs (spin-polarised, cell with vacuum): from 28 s (36 atoms, 4 k-points, 4 steps) to 2.8 min (108 atoms, 4 k-points, 4 steps) on 16 vCPUs, summing to 12 min.", "r²SCAN single point, 25 runs (spin-polarised): from 18 s (54 atoms, 2 k-points, cell with vacuum) to 19 min (108 atoms, 28 k-points, cell with vacuum) on 16 vCPUs, summing to 57 min.", "r²SCAN single point, 2 runs (18 atoms, spin-polarised): 26 s (36 k-points) and 31 s (45 k-points) on 4 vCPUs (Intel Xeon).", "r²SCAN single point with band energies, 5 runs (spin-polarised, cell with vacuum): from 61 s (54 atoms, 9 k-points, bands at 13 k-points) to 8.6 min (108 atoms, 6 k-points, bands at 17 k-points) on 16 vCPUs, summing to 18 min.", "r²SCAN single point with band energies (18 atoms, 3×3×3 k-mesh, bands at 1 k-point, spin-polarised): 15 s on 4 vCPUs (Intel Xeon).", "HSE06 single point, 6 runs (spin-polarised): from 26 s (18 atoms, 3×3×3 k-mesh) to 3.5 min (72 atoms, 2 k-points, cell with vacuum) on 16 vCPUs (Intel Xeon), summing to 9.8 min.", "Together these used 29 vCPU-hours.", "These runs were for 7 cuts of its faces together."]}}